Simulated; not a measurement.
{"formula": "VFeCo4Ga2", "space_group": "R-3m", "property": "Bader charges", "method": {"name": "r²SCAN, with Bader's analysis of the density", "program": "our DFT code", "known_error": "In our tests on over 100 crystals, our DFT code's and VASP's mean charges of an element differed by 0.01 e in the median, and by about 0.3 e at most, in perchlorates, where our DFT code's match a calculation with all the electrons."}, "notes": ["Sites are numbered by element in the order of the structure's list, and are given only where an element's atoms differ by 0.05 e or more.", "A Bader charge is not an oxidation state: in a salt it's usually smaller, and in an alloy it also counts how the atoms share the space.", "Our own script averages the atoms' charges, and gives any maximum of the density on a bond between two like atoms of a non-metal or metalloid to those atoms.", "Electrons between the atoms, as in an electride, count as an atom's unless the density has a maximum there.", "The remaining notes are on the crystal's structure and ground state.", "r²SCAN puts the magnetic metals Cr, Fe and Co too low in energy beside many of their compounds, so one that has been made can seem unstable, most of all where that element is among its competing phases.", "r²SCAN can give a metal moments that are too large, or that the real one lacks, and can choose the wrong order."], "caution": "The crystal's structure or ground state is in some doubt; see the notes after the results.", "values": {"mean_charges_e": {"V": 1.03, "Fe": 0.38, "Co": -0.41, "Ga": 0.11}, "charges_of_unlike_sites_e": {"Co1": -0.33, "Co2": -0.48}, "mean_basin_volumes_Å3": {"V": 9.5, "Fe": 10.8, "Co": 12.2, "Ga": 12.0}}, "structure": {"cell": {"a": 4.047, "c": 19.727}, "sites": [["V", "3a", 0, 0, 0], ["Fe", "3b", 0, 0, 0.5], ["Co", "6c", 0, 0, 0.1242], ["Co", "6c", 0, 0, 0.3727], ["Ga", "6c", 0, 0, 0.2496]], "relaxed_in": "r²SCAN", "starting_structure": "a calculated one from the Materials Project"}, "ground_state": {"method": "r²SCAN", "program": "our DFT code", "energy_above_hull_meV_per_atom": 7, "magnetic_order": "antiferromagnetic", "kind_of_order_is_decided_in_this_method": false}, "notes_on_the_results": {"notes": ["The remaining notes are on the crystal's structure and ground state.", "The magnetic order is undecided, since the lowest states are too close to rank with confidence."]}, "run_times": {"this_property": ["Our DFT code, r²SCAN single point with Bader charges (16 atoms, 432 k-points, spin-polarised): 38 s on 16 vCPUs (AMD EPYC)."]}}